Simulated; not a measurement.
{"formula": "Gd3Ni6Al2", "space_group": "Im-3m", "property": "orbital make-up of the electronic states", "method": {"name": "r²SCAN, with Löwdin's projections of the states", "program": "our DFT code", "known_error": "In our tests on 61 crystals, our DFT code and VASP agreed within 0.05 eV on a centre and 1 point on a share nine times in ten, but another choice of orbitals often changes a share by 10 to 60% of itself, and typically moves a centre by 0.1 eV, or by 0.3 for an early metal's d and 0.7 for a metal's p."}, "notes": ["Our DFT code projects the states on free atoms' orbitals, made orthogonal by Löwdin's method, and our own script averages over energy, so counts and shares are approximate.", "A shell's centre is the mean energy of the middle 80% of its filled states, over all its element's atoms, and its marks are the means around their 10% and 90% points. Its count includes its share of the bonds, so a formally empty shell has one too.", "r²SCAN puts Gd's filled 4f states about 3 eV too high, and its empty ones too low.", "Energies are from the Fermi level, and states are counted down to −12 eV, or −17 for Gd 5d and Al 3p. A shell may have gaps between its marks, so its centre is a mean and needn't be a level. Weight in a distant band can pull a mark far out, and the centre too.", "Densities of states are of both spins, and are converged to about 5%, except beside narrow peaks and in dips. Those at the Fermi level are averaged over about 0.1 eV, so beside a steep edge they take in its tail.", "The rest of the states lies in shells that aren't named, such as most elements' outer s, or in no orbital, as between the atoms. Most metals' empty p shells aren't projected on, so their neighbours' counts and shares take in part of that weight.", "The d shell of Gd is wide enough to take in part of the neighbours' states, so its weight in the filled states and at the Fermi level can be too high.", "These states are calculated without spin–orbit coupling, which would split Gd 4f.", "The remaining notes are on the crystal's structure and ground state.", "r²SCAN can choose the wrong magnetic order in a metal."], "structure": {"cell": {"a": 8.914}, "sites": [["Gd", "12e", 0.2938, 0, 0], ["Ni", "24h", 0, 0.3329, 0.3329], ["Al", "8c", 0.25, 0.25, 0.25]], "relaxed_in": "r²SCAN", "starting_structure": "a measured one from the Crystallography Open Database"}, "values": {"filled_shells": {"Gd 5d": {"electrons_per_atom": 2.4, "centre_eV": -2.53, "lower_mark_eV": -5.4, "upper_mark_eV": -0.5}, "Gd 4f": {"electrons_per_atom": 7.1, "centre_eV": -4.99, "lower_mark_eV": -5.1, "upper_mark_eV": -4.9}, "Ni 3d": {"electrons_per_atom": 8.9, "centre_eV": -2.04, "lower_mark_eV": -3.3, "upper_mark_eV": -1.0}, "Al 3p": {"electrons_per_atom": 2.3, "centre_eV": -3.15, "lower_mark_eV": -5.3, "upper_mark_eV": -0.7}}, "states_at_the_fermi_level_per_eV_per_atom": 0.38, "mean_states_per_eV_per_atom_in_ranges_from_the_fermi_level": {"−1.5 to 0 eV": 1.23, "−0.3 to 0 eV": 0.45, "0 to 0.3 eV": 0.52, "0 to 1.5 eV": 0.63}, "shares_at_the_fermi_level_percent": {"Ni 3d": 35, "Gd 5d": 34, "Al 3p": 18, "Gd 4f": 1, "the rest": 13}, "states_at_the_fermi_level_per_eV_per_atom_of_its_element": {"Gd 5d": 0.47, "Gd 4f": 0.013, "Ni 3d": 0.24, "Al 3p": 0.37}}, "ground_state": {"method": "r²SCAN", "program": "our DFT code", "energy_above_hull_meV_per_atom": 0, "magnetic_order": "ferromagnetic"}, "notes_on_the_results": {"notes": ["Within 1.5 eV of the Fermi level the density of states, per eV and atom and averaged over about 0.1 eV, is highest (2.73) at −1.30 eV. Within 1.5 eV of the Fermi level it is lowest (0.34) at +1.15 eV."]}, "run_times": {"this_property": ["Our DFT code, r²SCAN single point with density of states (22 atoms, 6×6×6 k-mesh, 11×11×11 k-mesh for the density of states, spin-polarised): 1.7 min on 16 vCPUs (Intel Xeon)."]}}